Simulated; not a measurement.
{"formula": "BaZn3V2O8(OH)2", "space_group": "R-3m", "property": "band gap", "method": {"name": "HSE06, without phonons or spin–orbit coupling, but for the values that name the coupling", "program": "dft"}, "notes": ["HSE06's band edges were sought on its k-mesh, at points where the ground state's bands lie at or near their edges, and where its own levels pointed to a narrower gap. So a place that symmetry doesn't fix is usually taken from those bands, and is only rough.", "Coordinates of k are in the reciprocal axes of the conventional cell."], "values": {"band_gap_eV": 4.66, "gap_type": "indirect", "valence_top_at": "zone-boundary point k = (0, 0, 1.5)", "conduction_bottom_at": "zone-boundary point k = (0.5, 0, 0.5)", "least_direct_gap_eV": 4.84, "least_direct_gap_at": "near k = (0.14, 0, 1.4)", "band_gap_with_spin_orbit_eV": 4.65}, "structure": {"cell": {"a": 5.941, "c": 20.941}, "sites": [["Ba", "3a", 0, 0, 0], ["Zn", "9d", 0.5, 0, 0.5], ["V", "6c", 0, 0, 0.4121], ["O", "6c", 0, 0, 0.2102], ["O", "6c", 0, 0, 0.3326], ["O", "18h", 0.1607, 0.8393, 0.562], ["H", "6c", 0, 0, 0.2577]], "relaxed_in": "r²SCAN", "starting_structure": "a measured one from the Crystallography Open Database"}, "ground_state": {"method": "r²SCAN", "program": "dft", "energy_above_hull_meV_per_atom": 0, "band_gap_eV": 3.27, "magnetic_order": "none"}, "notes_on_the_results": {"notes": ["The gap with spin–orbit coupling is HSE06's, less the 0.01 eV that the coupling takes from the gap in r²SCAN on this structure."], "on_the_method": {"known_error": "In our tests on 35 oxides of early transition metals to which it gave over 4 eV, HSE06's gap was always wider than the measured one, mostly an edge of absorption, by 1.0 eV on average."}}, "run_times": {"this_property": ["HSE06 single point with band energies (18 atoms, 25 k-points, bands at 4 k-points): 19 s on 16 vCPUs (AMD EPYC).", "r²SCAN+SOC single point with band energies (18 atoms, 50 k-points, with a search for the band edges over many further k-points): 11 s on 16 vCPUs (AMD EPYC).", "Together these used 8.0 vCPU-minutes.", "Of these, the runs added for a study of the band edges with spin–orbit coupling (methods run: r²SCAN+SOC) used 2.9 vCPU-minutes.", "A calculation may also rest on runs that weren't added for it."]}}